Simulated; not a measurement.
{"title": "AsH₃(g) + Cl* → AsH₂* + HCl(g), at a surface In atom at the trench's edge on InAs(001)-β2(2×4)", "sort": "exchange with a surface group", "process": "epitaxy on InAs from the vapour, or its doping, pretreatment or contamination", "equation": "AsH₃(g) + Cl* → AsH₂* + HCl(g)", "surface": "InAs(001)-β2(2×4): two As dimers on top and one in a trench. It is clean but for the reacting site. The site is a threefold atom at the trench's edge and the dimer atom that it bears (In and As), of which the first bears Cl and the second H. The step takes place at the first of those two atoms. In the equation, * marks a group on the surface.", "molecules": ["arsine"], "series": [{"series": "exchange with a surface group, as the crystal changes (reaction: AsH₃(g) + Cl* → AsH₂* + HCl(g); face: (001)-β2(2×4); cover of the other sites: none; site: a threefold atom at the trench's edge and the dimer atom that it bears; other atom's group: H)", "what_changes": "the crystal", "here": "InAs, at a surface In atom at the trench's edge"}, {"series": "exchange with a surface group, as the reaction changes (crystal: InAs; face: (001)-β2(2×4); cover of the other sites: none; other atom's group: H; at a surface In atom at the trench's edge)", "what_changes": "the reaction", "here": "AsH₃(g) + Cl* → AsH₂* + HCl(g)"}], "method": {"slab": "The slab has 7 atomic layers, and was built at the bulk's r²SCAN+rVV10 lattice constants. Its lowest two layers are held, as is the underside's ending of H on three dangling bonds in four. The top's reconstruction and cover were chosen, and weren't tested against others. For this record DFT relaxed all but the 56 held atoms of the slab's 126 (In₄₄As₅₆H₂₅Cl), in a periodic cell of 17.20 by 17.20 Å at 90° (2.96 nm²) that is 25 Å high.", "dft": "Plane-wave PAW DFT in our DFT code, with a cutoff of 510 eV (around which the plane waves fade out), the single k-point (0.25, 0.25), Gaussian smearing of 0.02 eV and a dipole correction. Each gas is one molecule in a box, at the same cutoff. Structures were converged on r²SCAN+rVV10's own forces, to 0.03 eV/Å unless a doubt says otherwise, by our optimiser, in which a learned potential only chooses the next point. Each energy is then a single point with a search for lower electronic states, magnetic ones included. The values in HSE06-D3(BJ), rev-vdW-DF2 and RPBE are such single points on r²SCAN+rVV10's structures, and not those methods' own minima or saddles. RPBE has no dispersion term, so can put a state that dispersion binds, as it does a large adsorbed molecule, far too high.", "search": "Paths were searched with the potential PET-MAD (PET-MAD-S 1.6, learned from r²SCAN without spin), with D3(BJ) added. From 1 choice of reacting atoms it relaxed 112 poses with the bonds half made, tried to climb from 17 of them to saddles, and drove the bonds from 10 other starts, and found 10 paths, repeats included. One of the lowest paths was then tried in DFT. Each saddle has a negative curvature in DFT, and was followed down on both sides. A lower path, or another reaction altogether, may exist. Any barrier between the gas and the path's start wasn't searched for in DFT.", "zero_point_terms": "They are harmonic, from the vibrations of 10 atoms at and around the reacting bonds, with all the others held. Each is for r²SCAN+rVV10's own states, and needn't suit a method whose value is between others.", "warnings": "The optimiser's points go through the program's interface for dynamics, which can warn of a trajectory's energy whenever the search jumps to an unrelated structure. A real change of electronic state at a given structure shows against its single point, and is then listed as a doubt."}, "known_errors": ["This sort of step hasn't been checked against measurements. Where 17 of our saddles' energies from the gas were set against experiments, mostly for small molecules on silicon and metals, r²SCAN+rVV10 was off by 0.38 eV on average (70% of their mean size), and too low in 16. On the same structures the error was 0.30 eV (55%) in rev-vdW-DF2, 0.28 eV (51%) in RPBE.", "In 94 random steps of this kind, a second search with two to four times the tries found a path more than 0.1 eV lower, or one with no barrier, in 6, where barriers averaged 1.0 eV. Six slower ones hadn't ended, and neither search can find a mechanism that wasn't among its routes.", "On our structures, mostly of non-metals, VASP's single points repeated 133 of r²SCAN+rVV10's barriers to 0.008 eV on average (1% of their mean size), and 159 reaction energies to 0.012 eV (1%). A finer k-mesh moved such values by under 0.01 eV on average (under 1%), and by 0.17 eV at most.", "Energies are electronic ones, extrapolated to no smearing, with no zero-point, thermal or entropy terms and no spin–orbit coupling. They hold for this slab and coverage, and the slab's size wasn't varied for this case."], "doubts": ["Some of these results are doubtful; see the notes after them."], "reacting_bonds": {"site_and_mechanism": "the molecule's H atom bonds to the surface group's Cl atom, and the rest of the molecule stays on the surface", "bonds_to_form": ["H128–Cl126"], "bonds_to_break": ["As127–H128"], "pairs_that_the_search_drew_together": ["As127–In14"], "bonds_free_to_break_or_stay": ["In14–Cl126"]}, "outcome": "One saddle was found on the path.", "values": [{"quantity": "barrier", "definition": "The energy of the saddle less that of the adsorbed complex. The path itself starts 0.16 eV above the latter, and no barrier between those two was calculated.", "eV": {"r²SCAN+rVV10": 1.41, "HSE06-D3(BJ)": 1.53, "rev-vdW-DF2": 1.25, "RPBE": 1.54}, "agreement": "The slab's 3 methods with dispersion span 0.28 eV, or 20% of r²SCAN+rVV10's value.", "zero_point_term_to_add_eV": {"r²SCAN+rVV10": -0.11}}, {"quantity": "saddle's energy from the gas", "definition": "The energy of the saddle less that of the reactants apart. It's negative where the saddle lies below the gas's level.", "eV": {"r²SCAN+rVV10": 0.76, "HSE06-D3(BJ)": 0.71, "rev-vdW-DF2": 0.76, "RPBE": 1.48}, "agreement": "The slab's 3 methods with dispersion agree on the sign, and span 0.05 eV, or 7% of r²SCAN+rVV10's value. RPBE, without dispersion, has the same sign as r²SCAN+rVV10.", "zero_point_term_to_add_eV": {"r²SCAN+rVV10": -0.07}}, {"quantity": "reverse barrier", "definition": "The energy of the saddle less that of the path's end.", "eV": {"r²SCAN+rVV10": 0.79, "HSE06-D3(BJ)": 0.94, "rev-vdW-DF2": 0.75, "RPBE": 0.94}, "agreement": "The slab's 3 methods with dispersion span 0.19 eV, or 24% of r²SCAN+rVV10's value.", "zero_point_term_to_add_eV": {"r²SCAN+rVV10": -0.07}}, {"quantity": "adsorption energy", "definition": "The energy of the adsorbed complex less that of the reactants apart. It's negative where the gas binds, before it reacts. Only places near the reacting sites were searched.", "eV": {"r²SCAN+rVV10": -0.66, "HSE06-D3(BJ)": -0.82, "rev-vdW-DF2": -0.49, "RPBE": -0.05}, "agreement": "The slab's 3 methods with dispersion agree on the sign, and span 0.33 eV, or 50% of r²SCAN+rVV10's value. RPBE, without dispersion, has the same sign as r²SCAN+rVV10.", "zero_point_term_to_add_eV": {"r²SCAN+rVV10": 0.05}}, {"quantity": "reaction energy", "definition": "The energy of the products apart less that of the reactants apart. It's negative where the step releases energy. The surface after was relaxed from this path's end, and may not be in its lowest form.", "eV": {"r²SCAN+rVV10": 0.44, "HSE06-D3(BJ)": 0.29, "rev-vdW-DF2": 0.4, "RPBE": 0.51}, "agreement": "The slab's 3 methods with dispersion agree on the sign, and span 0.15 eV, or 34% of r²SCAN+rVV10's value. RPBE, without dispersion, has the same sign as r²SCAN+rVV10.", "zero_point_term_to_add_eV": {"r²SCAN+rVV10": -0.02}}, {"quantity": "reaction energy before anything leaves", "definition": "The energy of the path's end less that of the reactants apart.", "eV": {"r²SCAN+rVV10": -0.04, "HSE06-D3(BJ)": -0.23, "rev-vdW-DF2": 0.01, "RPBE": 0.55}, "agreement": "The slab's 3 methods with dispersion lie on both sides of zero, and span 0.24 eV. RPBE, without dispersion, has the opposite sign to r²SCAN+rVV10.", "zero_point_term_to_add_eV": {"r²SCAN+rVV10": 0.01}}, {"quantity": "desorption energy of what leaves", "definition": "The energy of the products apart less that of the path's end. It includes the surface's relaxation afterwards, and no barrier to it was searched for.", "eV": {"r²SCAN+rVV10": 0.48, "HSE06-D3(BJ)": 0.52, "rev-vdW-DF2": 0.39, "RPBE": -0.03}, "agreement": "The slab's 3 methods with dispersion agree on the sign, and span 0.13 eV, or 27% of r²SCAN+rVV10's value.", "zero_point_term_to_add_eV": {"r²SCAN+rVV10": -0.03}}], "rate_constants": {"about": "log₁₀ of rates in s⁻¹ over one saddle at one site, by harmonic transition-state theory. Each takes its method's energies, and r²SCAN+rVV10's quantum vibrations of the atoms that the zero-point terms cover, with those under 50 cm⁻¹ raised to that. The spread is that of the methods with dispersion. It isn't the whole error, since tunnelling, other paths, anharmonic motion and the other atoms' entropy are left out. None is given where a barrier is too low for the theory, or from a molecule that the method binds by under 3kT. They haven't been checked against measurements, and aren't rates of growth or etching.", "tables": [{"of": "From the gas over the saddle. It's for a free site and an ideal gas at 1 Torr, and holds while adsorbed molecules mostly desorb again. None is given where they would mostly fill the site.", "rates": [{"celsius": 400, "log10_per_second": {"r²SCAN+rVV10": -3.1, "HSE06-D3(BJ)": -2.7, "rev-vdW-DF2": -3.1, "RPBE": -8.5}, "spread_in_decades": 0.4}, {"celsius": 550, "log10_per_second": {"r²SCAN+rVV10": -2.0, "HSE06-D3(BJ)": -1.7, "rev-vdW-DF2": -2.0, "RPBE": -6.4}, "spread_in_decades": 0.3}, {"celsius": 700, "log10_per_second": {"r²SCAN+rVV10": -1.2, "HSE06-D3(BJ)": -0.9, "rev-vdW-DF2": -1.2, "RPBE": -4.9}, "spread_in_decades": 0.3}]}, {"of": "From the adsorbed complex over the saddle. The molecule can desorb instead, so this doesn't rank gases by how readily they react.", "rates": [{"celsius": 400, "log10_per_second": {"r²SCAN+rVV10": 2.4, "HSE06-D3(BJ)": 1.5, "rev-vdW-DF2": 3.6, "RPBE": null}, "spread_in_decades": 2.1}, {"celsius": 550, "log10_per_second": {"r²SCAN+rVV10": 4.3, "HSE06-D3(BJ)": 3.5, "rev-vdW-DF2": 5.2, "RPBE": null}, "spread_in_decades": 1.7}, {"celsius": 700, "log10_per_second": {"r²SCAN+rVV10": 5.5, "HSE06-D3(BJ)": 4.9, "rev-vdW-DF2": 6.4, "RPBE": null}, "spread_in_decades": 1.5}]}, {"of": "Backwards from the path's end over the saddle. The molecule can desorb instead, so this doesn't rank gases by how readily they react.", "rates": [{"celsius": 400, "log10_per_second": {"r²SCAN+rVV10": 6.6, "HSE06-D3(BJ)": 5.5, "rev-vdW-DF2": 6.9, "RPBE": null}, "spread_in_decades": 1.4}, {"celsius": 550, "log10_per_second": {"r²SCAN+rVV10": 7.6, "HSE06-D3(BJ)": 6.7, "rev-vdW-DF2": 7.9, "RPBE": null}, "spread_in_decades": 1.2}, {"celsius": 700, "log10_per_second": {"r²SCAN+rVV10": 8.3, "HSE06-D3(BJ)": 7.6, "rev-vdW-DF2": 8.5, "RPBE": null}, "spread_in_decades": 0.9}]}]}, "states": {"about": "All of these are r²SCAN+rVV10's, unless a key names another method. An atom's number is its place in the cell, and a bonded neighbour is any atom within about 1.3 times the sum of the covalent radii, which at a saddle can be a mere contact. Energies count from the surface before the step, with any arriving gas far away. An imaginary wavenumber is from DFT's curvature along a direction that the optimiser's model gave, so its size is a lower limit. Stiff vibrations are the harmonic ones above 1300 cm⁻¹, of the atoms around the reacting bonds alone. Bader's charges are left out where their basins were doubtful, and on a slab with covalent bonds between like atoms, where their signs can mislead. Löwdin's are on another scale, and are too positive by the electrons that their orbitals miss, as their mean shows. A slab's gap and edges are those of the whole thin slab at its k-points, surface states and underside included, so they aren't the material's own. Those points omit Γ, so they can overstate even the slab's gap, and serve only to compare states. Where a molecule has no bound empty level, its LUMO is a state of its box. The dipole is the whole cell's, and is positive where its positive end is on top.", "in_order": [{"state": "the surface before the step", "is": "a minimum", "lengths_Å": {"In14–Cl126": 2.38}, "stiff_vibrations_per_cm": [2196], "bonded_neighbours_Å": {"In14": "Cl126 2.38, As31 2.63, As27 2.66, As4 2.69", "Cl126": "In14 2.38"}, "loewdin_charges_e": {"In14": 0.46, "Cl126": -0.37, "mean of all atoms": 0.03}, "gap_eV": {"r²SCAN+rVV10": 1.12, "HSE06-D3(BJ)": 1.49}, "band_edges_from_the_vacuum_eV": {"r²SCAN+rVV10": {"highest_filled": -5.29, "lowest_empty": -4.16}, "HSE06-D3(BJ)": {"highest_filled": -5.48, "lowest_empty": -3.99}}, "dipole_e_Å": -0.68}, {"state": "the arriving gas", "is": "a molecule of AsH₃", "lengths_Å": {"As127–H128": 1.52}, "stiff_vibrations_per_cm": [2189, 2204, 2204], "bonded_neighbours_Å": {"As127": "H130 1.52, H129 1.52, H128 1.52", "H128": "As127 1.52"}, "loewdin_charges_e": {"As127": 0.09, "H128": 0.03, "mean of all atoms": 0.04}, "homo_lumo_gap_eV": {"r²SCAN+rVV10": 6.79, "HSE06-D3(BJ)": 6.85}}, {"state": "the adsorbed complex", "is": "a minimum off the path, the lowest that was found with the gas whole, which may lie at another site", "energy_eV": -0.66, "lengths_Å": {"As127–H128": 1.51, "As127–In11": 2.85, "H128–As28": 2.77}, "stiff_vibrations_per_cm": [2190, 2193, 2244, 2265], "bonded_neighbours_Å": {"In11": "As2 2.62, As23 2.62, As27 2.66, As127 2.85", "As28": "As24 2.51, In41 2.66, In44 2.68", "As127": "H130 1.50, H129 1.50, H128 1.51, In11 2.85", "H128": "As127 1.51"}, "loewdin_charges_e": {"In11": 0.27, "As28": -0.18, "As127": 0.28, "H128": 0.06, "mean of all atoms": 0.03}, "gap_eV": {"r²SCAN+rVV10": 1.14, "HSE06-D3(BJ)": 1.5}, "dipole_e_Å": -0.43, "other_bonds_since_the_reactants": "In11–As127 formed"}, {"state": "the path's start", "is": "a minimum", "energy_eV": -0.5, "lengths_Å": {"H128–Cl126": 3.08, "As127–H128": 1.5, "As127–In14": 2.86, "In14–Cl126": 6.81}, "other_bonds_since_the_reactants": "In12–Cl126 formed"}, {"state": "the saddle", "is": "a saddle", "energy_eV": 0.76, "lengths_Å": {"H128–Cl126": 1.66, "As127–H128": 1.82, "As127–In14": 2.76, "In14–Cl126": 3.61}, "angles_deg": {"As127–H128–Cl126": 167, "In14–Cl126–H128": 39}, "imaginary_wavenumber_per_cm": 641, "stiff_vibrations_per_cm": [2192, 2197, 2226], "bonded_neighbours_Å": {"In14": "As31 2.61, As27 2.64, As4 2.69, As127 2.76", "Cl126": "H128 1.66", "As127": "H130 1.51, H129 1.51, H128 1.82, In14 2.76", "H128": "Cl126 1.66, As127 1.82"}, "loewdin_charges_e": {"In14": 0.33, "Cl126": -0.32, "As127": -0.01, "H128": 0.13, "mean of all atoms": 0.03}, "gap_eV": {"r²SCAN+rVV10": 1.08, "HSE06-D3(BJ)": 1.45}, "dipole_e_Å": -0.34}, {"state": "the path's end", "is": "a minimum", "energy_eV": -0.04, "lengths_Å": {"H128–Cl126": 1.33, "As127–H128": 3.89, "As127–In14": 2.62, "In14–Cl126": 5.81}, "stiff_vibrations_per_cm": [2146, 2159, 2186, 2235], "bonded_neighbours_Å": {"In14": "As127 2.62, As31 2.65, As27 2.70, As4 2.71", "Cl126": "H128 1.33", "As127": "H130 1.52, H129 1.52, In14 2.62", "H128": "Cl126 1.33"}, "loewdin_charges_e": {"In14": 0.29, "Cl126": -0.15, "As127": -0.06, "H128": 0.23, "mean of all atoms": 0.03}, "gap_eV": {"r²SCAN+rVV10": 1.15, "HSE06-D3(BJ)": 1.52}, "dipole_e_Å": -0.57}, {"state": "the surface after the step", "is": "a minimum", "lengths_Å": {"As127–In14": 2.62}, "stiff_vibrations_per_cm": [2141, 2162, 2186], "bonded_neighbours_Å": {"In14": "As127 2.62, As31 2.65, As27 2.70, As4 2.71", "As127": "H130 1.52, H129 1.52, In14 2.62"}, "loewdin_charges_e": {"In14": 0.3, "As127": -0.06, "mean of all atoms": 0.03}, "gap_eV": {"r²SCAN+rVV10": 1.13, "HSE06-D3(BJ)": 1.5}, "band_edges_from_the_vacuum_eV": {"r²SCAN+rVV10": {"highest_filled": -5.18, "lowest_empty": -4.05}, "HSE06-D3(BJ)": {"highest_filled": -5.38, "lowest_empty": -3.88}}, "dipole_e_Å": -0.51}, {"state": "the leaving gas", "is": "a molecule of HCl", "lengths_Å": {"H128–Cl126": 1.28}, "stiff_vibrations_per_cm": [2971], "bonded_neighbours_Å": {"Cl126": "H128 1.28", "H128": "Cl126 1.28"}, "loewdin_charges_e": {"Cl126": -0.19, "H128": 0.28, "mean of all atoms": 0.05}, "homo_lumo_gap_eV": {"r²SCAN+rVV10": 7.77, "HSE06-D3(BJ)": 8.29}}]}, "structures": {"about": "Positions in Å of the reacting groups and the atoms that hold them, with the vacuum along +z. The slab is periodic in its plane, so two bonded atoms may be printed a cell apart. The minima and saddles are r²SCAN+rVV10's.", "the path's start": "As4 8.61 7.45 15.78; In12 19.59 6.65 14.61; In14 10.67 6.60 14.30; As27 10.90 4.23 13.17; As31 10.96 8.65 12.74; Cl126 17.36 6.59 15.57; As127 13.25 6.61 15.53; H128 14.43 6.42 14.61; H129 13.59 5.53 16.52; H130 13.77 7.79 16.29", "the saddle": "As4 8.60 7.47 15.78; In12 20.01 6.62 14.31; In14 10.74 6.57 14.42; As27 10.90 4.24 13.20; As31 10.98 8.61 12.82; Cl126 14.26 6.47 13.62; As127 12.47 6.31 16.57; H128 13.24 6.45 14.93; H129 13.42 5.14 16.50; H130 13.50 7.38 16.81", "the path's end": "As4 8.62 7.45 15.77; In12 19.90 6.59 14.33; In14 10.93 6.61 14.63; As27 10.86 4.30 13.23; As31 10.93 8.55 12.83; Cl126 16.72 6.24 14.97; As127 13.00 6.47 16.24; H128 16.22 5.08 14.56; H129 13.67 5.58 15.20; H130 13.59 7.72 15.59"}, "notes_on_the_results": {"doubts": ["In the adsorbed complex, from which the barrier counts, the gas is bonded to In11 and not to the reacting site. It binds there by 0.66 eV in r²SCAN+rVV10, so much of that value may be its release, and not the reaction's own barrier."]}, "run_times": ["relaxations with the learned potential PET-MAD and D3(BJ) (126 atoms): 28 s on 8 vCPUs (Intel Xeon).", "search for the step's paths with the learned potential PET-MAD and D3(BJ) (130 atoms): 2,546 s on 16 vCPUs (Intel Xeon).", "r²SCAN+rVV10 relaxation in our DFT code, with the learned potential PET-MAD choosing the steps, 5 runs (126 to 130 atoms): 135 to 241 s each on 16 vCPUs (AMD EPYC, Intel Xeon).", "r²SCAN+rVV10 single point in our DFT code, with a search for lower electronic states, 8 runs (126 to 130 atoms): 247 to 950 s each on 16 vCPUs (AMD EPYC, Intel Xeon).", "r²SCAN+rVV10 relaxation of a molecule in our DFT code, with the learned potential PET-MAD choosing the steps, 2 runs (2 to 4 atoms): 14 to 41 s each on 8 vCPUs (AMD EPYC, Intel Xeon).", "r²SCAN+rVV10 single point of a molecule in our DFT code, with a search for lower electronic states, 2 runs (2 to 4 atoms): 15 to 34 s each on 8 vCPUs (AMD EPYC, Intel Xeon).", "r²SCAN+rVV10 search for saddles and their ends in our DFT code, with the learned potential PET-MAD choosing the steps (130 atoms): 1,393 s on 16 vCPUs (AMD EPYC).", "rev-vdW-DF2 single point of a molecule in our DFT code, with a search for lower electronic states, 2 runs (2 to 4 atoms): 11 to 31 s each on 8 vCPUs (AMD EPYC, Intel Xeon).", "RPBE single point of a molecule in our DFT code, with a search for lower electronic states, 2 runs (2 to 4 atoms): 7 s each on 8 vCPUs (AMD EPYC).", "HSE06-D3(BJ) single point of a molecule in our DFT code, with a search for lower electronic states, 2 runs (2 to 4 atoms): 12 to 13 s each on 8 vCPUs (AMD EPYC).", "rev-vdW-DF2 single point in our DFT code, with a search for lower electronic states (126 atoms): 221 s on 16 vCPUs (Intel Xeon).", "RPBE single point in our DFT code, with a search for lower electronic states (126 atoms): 275 s on 16 vCPUs (Intel Xeon).", "HSE06-D3(BJ) single point in our DFT code, with a search for lower electronic states (126 atoms): 47 s on one H100.", "rev-vdW-DF2 single points on 4 structures in our DFT code, with a search for lower electronic states (130 atoms): 1,379 s on 16 vCPUs (Intel Xeon).", "RPBE single points on 4 structures in our DFT code, with a search for lower electronic states (130 atoms): 636 s on 16 vCPUs (AMD EPYC).", "HSE06-D3(BJ) single points on 4 structures in our DFT code, with a search for lower electronic states (130 atoms): 184 s on one H100.", "r²SCAN+rVV10 force constants by finite differences in our DFT code, 5 runs (126 to 130 atoms): 965 to 3,635 s each on 16 vCPUs (AMD EPYC, Intel Xeon).", "r²SCAN+rVV10 force constants by finite differences in our DFT code, 2 runs (2 to 4 atoms): 24 to 38 s each on 8 vCPUs (AMD EPYC)."]}